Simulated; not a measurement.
{"formula": "MoSe2", "space_group": "P6_3/mmc", "property": "a dopant's or impurity's charge states, levels and formation energy", "of": {"defect": "Zn on Mo's site"}, "series": ["Guests on Mo's site in MoSe2 (P6_3/mmc)", "Zn on Mo's site in different crystals"], "results": {"r²SCAN+rVV10": {"method": {"name": "r²SCAN+rVV10 supercell at one k-point, searched from several starting structures in PBEsol, corrected for its size, and set against HSE06's band edges, with the energies of the states that are stable or nearly so from a larger supercell of 114 atoms at four k-points", "program": "VASP 6.6.1 for the supercells and the alignment of the band edges, and our DFT code for the host's permittivities, gap in HSE06 and competing phases, with our own scripts for the search, the relaxations and the size correction", "known_error": "As it's run here, against 16 measured levels of s and p elements on a site (12 in Si or Ge), this method was 0.09 eV off on average, or 7% of the gap (34% at worst), where guessing mid-gap is 31% off. That passed our mark. It gave no value for 2 more. The tests of the method as it's run here weren't blind: the calculation, and our rules for which values count, were refined after results on those cases had been seen, though nothing was fitted to them. Formation energies were checked only for 8 interstitial 3d metals in Si, and were 0.43 eV (16%) from measured ones on average, and mostly too low.", "formation_energies": "They are VASP's, all lowered by 0.02 eV, which is our DFT code's difference from it on single points at a charge of −1, each with its own elements. That is because VASP's PAW files here are lighter."}, "values": {"host_band_gap_in_HSE06_eV": 1.39, "stable_charges": [1, -1, -2], "further_charges_may_be_stable": true, "transition_levels": [{"charges": "+1/-1", "above_valence_band_eV": 0.17, "below_conduction_band_eV": 1.22}, {"charges": "-1/-2", "above_valence_band_eV": 0.97, "below_conduction_band_eV": 0.42}], "formation_energy_with_fermi_level_at_valence_band_top_eV": {"+2": 4.53, "+1": 3.8, "0": 3.99, "-1": 4.15, "-2": 5.12}, "formation_energy_with_fermi_level_in_mid_gap_eV": 3.45, "growth_for_these_energies": {"favours_the_defect": "most", "chemical_potentials_from_elements_at_0_K_eV": {"Zn": -1.66, "Mo": -2.27}, "in_equilibrium_with": ["elemental Se", "solid ZnSe from the Materials Project"]}, "unpaired_electrons": {"+1": 1, "-1": null, "-2": 2}, "capture_of_a_carrier": {"check_of_the_relaxation_energy": {"method": "r²SCAN+rVV10 in VASP, on its own structures, corrected for each cell's size", "in_the_first_supercell_at_one_k_point_eV": 0.07, "in_114_atoms_with_four_k_points_eV": 0.04}, "charge_before": -2, "captures": "hole", "zero_phonon_line_eV": 0.97, "relaxation_energy_eV": 0.07, "mean_phonon_energy_meV": null, "huang_rhys_factor": null, "classical_barrier_to_nonradiative_capture_eV": null, "emission_peak_if_radiative_eV": 0.9, "emission_width_at_300_K_eV": 0.14}}, "bader_charges": {"method": "Bader's partition of r²SCAN+rVV10's density in our DFT code, on VASP's structures and spins, in units of e. They are usually much smaller than formal charges.", "by_the_cell's_charge": {"+1": {"guest": 0.77, "atom_that_it_replaces": 1.07, "nearest_neighbours": [{"element": "Mo", "count": 2, "mean_charge": 1.14, "in_the_perfect_crystal": 1.07}, {"element": "Se", "count": 6, "mean_charge": -0.49, "in_the_perfect_crystal": -0.53}]}, "−1": {"guest": 0.84, "atom_that_it_replaces": 1.07, "nearest_neighbours": [{"element": "Se", "count": 6, "mean_charge": -0.6, "in_the_perfect_crystal": -0.53}]}, "−2": {"guest": 0.84, "atom_that_it_replaces": 1.07, "nearest_neighbours": [{"element": "Se", "count": 6, "mean_charge": -0.63, "in_the_perfect_crystal": -0.53}]}, "−3": {"guest": 0.84, "atom_that_it_replaces": 1.07, "nearest_neighbours": [{"element": "Se", "count": 6, "mean_charge": -0.66, "in_the_perfect_crystal": -0.53}]}}}, "second_code": {"method": "Our DFT code repeated the stable states in r²SCAN+rVV10 as single points on VASP's structures and spins, with its own PAW files and its own energies of the elements. It then searched each for a lower electronic state, with the spin free and the atoms held. The structures, the band edges, any change in a larger supercell and any hydrogen-like estimate are taken from the first calculation, so those aren't checked.", "levels_above_valence_band": {"(+1/−1)": {"VASP_eV": 0.17, "dft_eV": 0.18, "difference_as_percent_of_the_gap": 0.4}, "(−1/−2)": {"VASP_eV": 0.97, "dft_eV": 0.98, "difference_as_percent_of_the_gap": 0.7}}, "formation_energy_from_the_elements_in_mid_gap": {"VASP_eV": 4.08, "dft_eV": 4.06, "difference_as_percent": -0.4}, "search_by_charge": {"+1": "It found no state more than 0.05 eV lower.", "−1": "It found no state more than 0.05 eV lower.", "−2": "It found no state more than 0.05 eV lower.", "−3": "It found no state more than 0.05 eV lower."}}}, "HSE06": {"method": {"name": "HSE06 supercell at one k-point, with the atoms relaxed from where r²SCAN+rVV10 left them after a search in PBEsol, and corrected for its size, with r²SCAN+rVV10's changes of energy in a larger supercell of 114 atoms at four k-points", "program": "Our DFT code, after the semilocal runs in VASP 6.6.1, with our own scripts for the search, the relaxations and the size correction", "known_error": "As it's run here, against 18 measured levels of s and p elements on a site (13 in Si or Ge), this method was 0.08 eV off on average, or 9% of the gap (36% at worst), and mostly too high, where guessing mid-gap is 32% off. That passed our mark. The tests of the method as it's run here weren't blind: the calculation, and our rules for which values count, were refined after results on those cases had been seen, though nothing was fitted to them."}, "values": {"host_band_gap_eV": 1.41, "stable_charges": [1, -1, -2], "further_charges_may_be_stable": true, "transition_levels": [{"charges": "+1/-1", "above_valence_band_eV": 0.09, "below_conduction_band_eV": 1.32}, {"charges": "-1/-2", "above_valence_band_eV": 0.92, "below_conduction_band_eV": 0.49}], "capture_of_a_carrier": {"check_of_the_relaxation_energy": {"method": "r²SCAN+rVV10 in VASP, on its own structures, corrected for each cell's size", "in_the_first_supercell_at_one_k_point_eV": 0.07, "in_114_atoms_with_four_k_points_eV": 0.04}, "charge_before": -2, "captures": "hole", "zero_phonon_line_eV": 0.92, "relaxation_energy_eV": 0.06, "mean_phonon_energy_meV": null, "huang_rhys_factor": null, "classical_barrier_to_nonradiative_capture_eV": null, "emission_peak_if_radiative_eV": 0.86, "emission_width_at_300_K_eV": 0.13}}}, "DD-RSH-CAM": {"method": {"name": "DD-RSH-CAM supercell at one k-point, with the atoms relaxed from where r²SCAN+rVV10 left them after a search in PBEsol, and corrected for its size, with r²SCAN+rVV10's changes of energy in a larger supercell of 114 atoms at four k-points", "program": "Our DFT code, after the semilocal runs in VASP 6.6.1, with our own scripts for the search, the relaxations and the size correction", "known_error": "As it's run here, against 16 measured levels of s and p elements on a site (13 in Si or Ge), this method was 0.10 eV off on average, or 10% of the gap (42% at worst), and mostly too high, where guessing mid-gap is 31% off. That passed our mark. It gave no value for 2 more. The tests of the method as it's run here weren't blind: the calculation, and our rules for which values count, were refined after results on those cases had been seen, though nothing was fitted to them."}, "values": {"host_band_gap_eV": 1.38, "stable_charges": [1, -1, -2], "further_charges_may_be_stable": true, "transition_levels": [{"charges": "+1/-1", "above_valence_band_eV": 0.08, "below_conduction_band_eV": 1.3}, {"charges": "-1/-2", "above_valence_band_eV": 0.92, "below_conduction_band_eV": 0.46}], "capture_of_a_carrier": {"check_of_the_relaxation_energy": {"method": "r²SCAN+rVV10 in VASP, on its own structures, corrected for each cell's size", "in_the_first_supercell_at_one_k_point_eV": 0.07, "in_114_atoms_with_four_k_points_eV": 0.04}, "charge_before": -2, "captures": "hole", "zero_phonon_line_eV": 0.92, "relaxation_energy_eV": 0.06, "mean_phonon_energy_meV": null, "huang_rhys_factor": null, "classical_barrier_to_nonradiative_capture_eV": null, "emission_peak_if_radiative_eV": 0.86, "emission_width_at_300_K_eV": 0.13}}}}, "agreement": "The functionals r²SCAN+rVV10, HSE06 and DD-RSH-CAM agree that this defect can turn positive (a donor level) or negative (an acceptor level), and that it is stable at a charge of +1, −1 and −2. A level counts here however deep it is, and needn't dope the crystal. Further charges may be stable in each. Of the levels that can be compared, (+1/−1) differs most: r²SCAN+rVV10, HSE06 and DD-RSH-CAM put it 12%, 6% and 6% of the way up their gaps, and differ by 6% of the gap. These results aren't independent: the hybrids start from r²SCAN+rVV10's structures and spins, or from each other's, and try no other charge, and r²SCAN+rVV10 takes HSE06's band edges.", "formation_energy_from_the_elements_in_mid_gap": {"about": "The guest comes from its element at 0 K, and any atom that it replaces returns to its own, so no compound limits their chemical potentials. The Fermi level is in the middle of HSE06's gap, and each method has its own lowest charge there. The elements have r²SCAN's structures and magnetic orders in each method, but for weak moments and moves worth under 0.05 eV, and any change that r²SCAN found in a larger supercell is added in each. Unless it's noted otherwise, the r²SCAN and rev-vdW-DF2 values are VASP's, shifted by our DFT code's difference from it on single points in r²SCAN. The HSE06 value comes from the same code and supercells as its levels, with no dispersion forces. The rev-vdW-DF2 value comes from single points in VASP on r²SCAN's structures and spins, at each charge within 0.5 eV of the lowest in r²SCAN. HSE06's and rev-vdW-DF2's formation energies haven't been checked against measurements. HSE06's value rests on elemental Mo, and a hybrid is poorly suited to a metal with partly filled d bands.", "r²SCAN+rVV10": {"program": "VASP, shifted towards our DFT code", "charge": -1, "energy_eV": 4.06}, "HSE06": {"program": "our DFT code", "charge": -1, "energy_eV": 4.14, "by_charge_with_fermi_level_at_valence_band_top_eV": {"+1": 4.67, "−1": 4.85, "−2": 5.77}}, "rev-vdW-DF2": {"program": "VASP, shifted towards our DFT code", "charge": -1, "energy_eV": 4.1}, "agreement": {"on_the_sign": "they agree", "spread_eV": 0.08, "spread_as_percent_of_the_mean_size": 2}}, "explaining_quantities": {"about": "These are for the first supercell, and the charges that came out stable, except those whose energy is only an estimate. Each functional relaxes from the last one's structure, and stops once it's predicted to gain under 8 meV more (16 in r²SCAN, after its first step), so distances may be a few hundredths of an Å off its own minimum, or still the last one's. One k-point can split bonds that should be equal, by as much as 6% for a soft centre in a narrow gap, and so a splitting of that size doesn't show a real distortion. A guest's move off its site may be false too. Orbitals are Kohn–Sham ones at the supercell's one k-point, which misses the band edges, and count from that functional's own valence-band top with no correction for the cell's charge, so they aren't transition levels. The nearest atoms needn't all be bonded.", "host_band_edges_on_r²SCAN+rVV10's_structure_with_the_mean_potentials_aligned": {"r²SCAN+rVV10": {"valence_band_top_eV": 0.0, "conduction_band_bottom_eV": 0.98}, "HSE06": {"valence_band_top_eV": -0.24, "conduction_band_bottom_eV": 1.15}}, "host_static_permittivity_in_r²SCAN_principal_values": [6.8, 16.4, 16.4], "r²SCAN+rVV10": {"moments_and_shares": "within VASP's atomic spheres", "nearest_atoms_of_the_replaced_atom_Å": {"Se": [2.52, 2.52, 2.53, 2.53, 2.53, 2.53]}, "by_charge": {"+1": {"no_atom_moved_in_this_functional": true, "nearest_atoms_Å": {"Se": [2.56, 2.57, 2.57, 2.58, 2.59, 2.72], "Mo": [3.1, 3.12]}, "guest_off_its_site_Å": 0.29, "largest_move_of_a_host_atom_Å": 0.19, "the_cell's_moment_μB": 1, "moment_on_the_guest_μB": 0.01, "highest_filled_orbital": {"eV": -0.28, "percent_on_the_guest": 1}, "lowest_empty_orbital": {"eV": -0.12, "percent_on_the_guest": 3}}, "-1": {"is_settled": false, "nearest_atoms_Å": {"Se": [2.56, 2.56, 2.58, 2.59, 2.6, 2.61]}, "guest_off_its_site_Å": 0.1, "largest_move_of_a_host_atom_Å": 0.1, "the_cell's_moment_μB": 3, "moment_on_the_guest_μB": 0.03, "highest_filled_orbital": {"eV": 0.2, "percent_on_the_guest": 2}, "lowest_empty_orbital": {"eV": 0.51, "percent_on_the_guest": 2}}, "-2": {"no_atom_moved_in_this_functional": true, "nearest_atoms_Å": {"Se": [2.57, 2.58, 2.58, 2.59, 2.59, 2.59]}, "guest_off_its_site_Å": 0.08, "largest_move_of_a_host_atom_Å": 0.11, "the_cell's_moment_μB": 2, "moment_on_the_guest_μB": 0.01, "highest_filled_orbital": {"eV": 0.53, "percent_on_the_guest": 2}, "lowest_empty_orbital": {"eV": 0.92, "percent_on_the_guest": 1}}, "-3": {"is_settled": false, "nearest_atoms_Å": {"Se": [2.54, 2.55, 2.56, 2.56, 2.61, 2.61]}, "guest_off_its_site_Å": 0.1, "largest_move_of_a_host_atom_Å": 0.12, "the_cell's_moment_μB": 1, "moment_on_the_guest_μB": 0.01, "highest_filled_orbital": {"eV": 0.89, "percent_on_the_guest": 1}, "lowest_empty_orbital": {"eV": 1.11, "percent_on_the_guest": 1}}}}, "HSE06": {"moments_and_shares": "Hirshfeld's and Voronoi's, in our DFT code", "nearest_atoms_of_the_replaced_atom_Å": {"Se": [2.51, 2.51, 2.51, 2.51, 2.52, 2.52]}, "by_charge": {"+1": {"nearest_atoms_Å": {"Se": [2.55, 2.56, 2.57, 2.57, 2.58, 2.71], "Mo": [3.11, 3.12]}, "guest_off_its_site_Å": 0.29, "largest_move_of_a_host_atom_Å": 0.19, "the_cell's_moment_μB": 1, "moment_on_the_guest_μB": 0.03, "highest_filled_orbital": {"eV": -0.3, "percent_on_the_guest": 0}, "lowest_empty_orbital": {"eV": 0.2, "percent_on_the_guest": 4}}, "-1": {"nearest_atoms_Å": {"Se": [2.56, 2.56, 2.58, 2.59, 2.61, 2.61]}, "guest_off_its_site_Å": 0.09, "largest_move_of_a_host_atom_Å": 0.11, "the_cell's_moment_μB": 3, "moment_on_the_guest_μB": 0.07, "highest_filled_orbital": {"eV": 0.19, "percent_on_the_guest": 5}, "lowest_empty_orbital": {"eV": 0.96, "percent_on_the_guest": 3}}, "-2": {"nearest_atoms_Å": {"Se": [2.56, 2.57, 2.57, 2.58, 2.59, 2.59]}, "guest_off_its_site_Å": 0.08, "largest_move_of_a_host_atom_Å": 0.12, "the_cell's_moment_μB": 2, "moment_on_the_guest_μB": 0.04, "highest_filled_orbital": {"eV": 0.55, "percent_on_the_guest": 3}, "lowest_empty_orbital": {"eV": 1.39, "percent_on_the_guest": 2}}, "-3": {"is_settled": false, "nearest_atoms_Å": {"Se": [2.54, 2.54, 2.55, 2.56, 2.61, 2.62]}, "guest_off_its_site_Å": 0.11, "largest_move_of_a_host_atom_Å": 0.13, "the_cell's_moment_μB": 1, "moment_on_the_guest_μB": 0.02, "highest_filled_orbital": {"eV": 0.95, "percent_on_the_guest": 2}, "lowest_empty_orbital": {"eV": 1.55, "percent_on_the_guest": 0}}}}, "DD-RSH-CAM": {"moments_and_shares": "Hirshfeld's and Voronoi's, in our DFT code", "nearest_atoms_of_the_replaced_atom_Å": {"Se": [2.51, 2.51, 2.52, 2.52, 2.52, 2.52]}, "by_charge": {"+1": {"nearest_atoms_Å": {"Se": [2.56, 2.57, 2.58, 2.58, 2.59, 2.71], "Mo": [3.11, 3.12]}, "guest_off_its_site_Å": 0.29, "largest_move_of_a_host_atom_Å": 0.2, "the_cell's_moment_μB": 1, "moment_on_the_guest_μB": 0.02, "highest_filled_orbital": {"eV": -0.29, "percent_on_the_guest": 1}, "lowest_empty_orbital": {"eV": 0.21, "percent_on_the_guest": 4}}, "-1": {"nearest_atoms_Å": {"Se": [2.57, 2.57, 2.58, 2.6, 2.61, 2.62]}, "guest_off_its_site_Å": 0.09, "largest_move_of_a_host_atom_Å": 0.12, "the_cell's_moment_μB": 3, "moment_on_the_guest_μB": 0.06, "highest_filled_orbital": {"eV": 0.17, "percent_on_the_guest": 4}, "lowest_empty_orbital": {"eV": 0.95, "percent_on_the_guest": 3}}, "-2": {"nearest_atoms_Å": {"Se": [2.57, 2.58, 2.58, 2.59, 2.6, 2.6]}, "guest_off_its_site_Å": 0.08, "largest_move_of_a_host_atom_Å": 0.12, "the_cell's_moment_μB": 2, "moment_on_the_guest_μB": 0.04, "highest_filled_orbital": {"eV": 0.52, "percent_on_the_guest": 3}, "lowest_empty_orbital": {"eV": 1.35, "percent_on_the_guest": 2}}, "-3": {"is_settled": false, "nearest_atoms_Å": {"Se": [2.55, 2.55, 2.56, 2.56, 2.62, 2.62]}, "guest_off_its_site_Å": 0.11, "largest_move_of_a_host_atom_Å": 0.13, "the_cell's_moment_μB": 1, "moment_on_the_guest_μB": 0.02, "highest_filled_orbital": {"eV": 0.87, "percent_on_the_guest": 2}, "lowest_empty_orbital": {"eV": 1.55, "percent_on_the_guest": 0}}}}}, "structure": {"host": {"relaxed_in": "r²SCAN+rVV10", "relaxed_by": "our DFT code", "cell": {"a": 3.305, "c": 13.093}, "sites": [["Mo", "2c", "1/3", "2/3", 0.25], ["Se", "4f", "1/3", "2/3", 0.6234]], "starting_structure": "a calculated one from the Materials Project"}, "defect_in_r²SCAN+rVV10": {"supercell_vectors_Å": [[9.916, 0.0, 0.0], [4.958, 8.588, 0.0], [0.0, 0.0, 13.093]], "the_16_nearest_atoms_from_the_guest_by_charge_Å": {"+1": [["Se", 1.48, -1.24, 1.68], ["Se", -0.3, 1.91, 1.69], ["Se", -1.79, -1.07, -1.51], ["Se", -0.3, 1.93, -1.68], ["Se", 1.53, -1.25, -1.67], ["Se", -1.86, -1.1, 1.65], ["Mo", 1.36, 2.79, 0.01], ["Mo", 3.11, -0.23, 0.0], ["Mo", -1.99, 2.85, 0.02], ["Mo", 1.48, -3.18, 0.02], ["Mo", -3.59, -0.14, 0.05], ["Mo", -1.9, -3.08, 0.03], ["Se", 3.0, 1.72, 1.64], ["Se", 3.01, 1.73, -1.62], ["Se", -3.55, 1.74, -1.63], ["Se", -3.55, 1.76, 1.7]], "-1, not settled": [["Se", 1.62, -1.07, 1.67], ["Se", -0.1, 1.93, -1.68], ["Se", -0.08, 1.95, 1.69], ["Se", 1.65, -1.07, -1.69], ["Se", -1.73, -1.04, -1.65], ["Se", -1.75, -1.01, 1.65], ["Mo", 1.56, 2.88, 0.0], ["Mo", 3.28, -0.11, -0.02], ["Mo", -1.73, 2.88, 0.0], ["Mo", 1.64, -2.97, 0.0], ["Mo", -3.43, -0.09, 0.02], ["Mo", -1.77, -2.96, -0.02], ["Se", 3.2, 1.83, 1.63], ["Se", 3.2, 1.84, -1.64], ["Se", -3.37, 1.84, -1.64], ["Se", -3.37, 1.85, 1.65]], "-2": [["Se", -0.07, 1.96, 1.66], ["Se", 1.67, -1.06, 1.65], ["Se", -0.07, 1.96, -1.67], ["Se", 1.67, -1.06, -1.67], ["Se", -1.74, -1.02, 1.64], ["Se", -1.73, -1.01, -1.65], ["Mo", 1.59, 2.93, -0.01], ["Mo", 3.34, -0.11, -0.01], ["Mo", -1.74, 2.92, -0.01], ["Mo", 1.66, -2.99, -0.01], ["Mo", -3.44, -0.07, -0.01], ["Mo", -1.76, -2.97, -0.01], ["Se", 3.21, 1.84, 1.62], ["Se", 3.21, 1.84, -1.63], ["Se", -3.35, 1.86, 1.63], ["Se", -3.35, 1.86, -1.65]], "-3, not settled": [["Se", -0.09, 1.93, 1.66], ["Se", 1.62, -1.06, -1.66], ["Se", -0.09, 1.94, -1.67], ["Se", 1.63, -1.07, 1.67], ["Se", -1.76, -1.03, -1.63], ["Se", -1.76, -1.04, 1.63], ["Mo", 1.59, 2.88, 0.0], ["Mo", 3.3, -0.09, 0.0], ["Mo", -1.74, 2.92, -0.01], ["Mo", 1.65, -3.0, 0.0], ["Mo", -3.47, -0.1, 0.0], ["Mo", -1.79, -2.99, 0.0], ["Se", 3.22, 1.84, 1.64], ["Se", 3.22, 1.84, -1.64], ["Se", -3.35, 1.84, 1.63], ["Se", -3.36, 1.84, -1.64]]}}}, "notes": {"on all the methods": ["Charges from +2 to −4 were calculated, in a supercell of 54 atoms whose images lie 9.9 Å apart. There, at one mean-value k-point, away from Γ, VASP relaxed 66 defect structures with PBEsol, and then, with r²SCAN+rVV10, the best at each charge that the defect held. A relaxation stops, often at its first step in the second functional, once it is predicted to gain under 4 meV more in the first or 8 meV in the second (16 after its first step), and that gain is counted. One that runs out of steps may have up to 50 meV left. The size correction (after Kumagai and Oba) uses a static permittivity of 6.8 to 16.4 by axis. That correction takes the crystal as uniform, and served for the search's comparisons of sites, structures and spins in PBEsol and r²SCAN+rVV10, and for relaxation energies. For the formation energies and levels it was then replaced, in each functional and supercell, by a like correction for a Gaussian charge in a stack of dielectric slabs, one for each layer, with 0.6 Å of vacuum between them and the same overall permittivities. That includes a dipole across the nearest gap between layers, whose size was matched to the far atoms' potentials. None of the tests against measurements used the slabs. Of the structures in PBEsol, 32 began from random distortions, at charges of +1, 0, −1, −2, −3 and −4. Where PBEsol left other forms near the best there, the lowest few were relaxed in r²SCAN+rVV10 too. Last, three in PBEsol began from the best structure of a nearby charge. That stage found no clearly lower state that is counted. Since the first supercell's size can decide between close structures, four more of them, at charges of +1 and 0, were relaxed in r²SCAN+rVV10 in a larger one too. No clearly lower state came of that.", "Only the nearest neighbours are listed, so longer bonds may be left out.", "Every value leaves out spin–orbit coupling, which in r²SCAN+rVV10 hardly changes the host's gap.", "The host was relaxed with its symmetry kept. On a coarser k-mesh that both codes took, VASP's gap with the supercell's PAW files differs from our DFT code's in HSE06 by −0.001 eV (−0.1%), and in DD-RSH-CAM by +0.014 eV (+1.0%).", "DD-RSH-CAM's share of exact exchange comes from the electronic permittivity in r²SCAN, and wasn't made self-consistent. Fitted to the screening in the random-phase approximation on r²SCAN's bands, its inverse range is 1.35 Å⁻¹.", "The search can still miss a lower structure. In 91 settled defects of a random sample, twelve further random starting structures at each charge that they held lowered the least energy at some Fermi level by over 0.1 eV in 11, in r²SCAN's first supercell. The median of those falls was 0.4 eV (17% of the gap), and the largest 1.9 eV. Counting unstable charges too, 27 of 424 states fell by over 0.1 eV. This record's values include no such further random structures.", "To scale any error here, 0.1 eV is 7.2% of this crystal's gap in HSE06. The tests and other runs of ours that the methods' notes cite mostly used earlier builds of the programs."], "on r²SCAN+rVV10": ["Aligned by the mean electrostatic potential, HSE06's valence-band top lies 0.24 eV below r²SCAN+rVV10's, and its conduction-band bottom 0.18 eV above r²SCAN+rVV10's, whose gap is 0.98 eV with the supercell's settings. Unless it is said below, a deep level stays put while those edges move, so its depth changes by that edge's shift.", "With r²SCAN+rVV10, VASP also relaxed the states that are stable or nearly so in a larger supercell, of 114 atoms whose images lie 14.4 Å apart, and corrected them likewise. That changed their energies by +0.10 eV at +1, +0.14 eV at 0, −0.17 eV at −1, −0.08 eV at −2, −0.17 eV at −3 and −0.32 eV at −4. In that cell they and the perfect crystal were last relaxed with four k-points in place of one, which by itself changed their energies by up to 0.03 eV. The results include those changes, while the structures and the relaxation that follows a capture are the first cell's. Any other charge takes the change of the nearest one that was repeated. Counting from the valence-band top, the first cell alone gave (+1/0) at 0.14 eV; (0/−1) at 0.47 eV; (−1/−2) at 0.88 eV; (−2/−3) at 1.39 eV. Not all of that is settled. A still larger cell might move (+1/−1) and the formation energy by up to as much again, either way.", "The level (+1/−1) takes more than one electron at once, but there the charge 0 lies 0.01 eV higher, so near that a negative U isn't shown.", "At a charge of −2, with two unpaired electrons and 74% of the atoms' spin on four Mo, it has 6 Se at 2.58 Å, where Mo had 6 Se at 2.53 Å. At a charge of −1, with three unpaired electrons and 85% of the atoms' spin on six Mo, it has 6 Se at 2.56 to 2.61 Å, where Mo had 6 Se at 2.53 Å. At a charge of −3, with one unpaired electron and 66% of the atoms' spin on two Mo, it has 6 Se at 2.54 to 2.61 Å, where Mo had 6 Se at 2.53 Å. At a charge of +1, with one unpaired electron and 46% of the atoms' spin on two Se, it has 6 Se at 2.56 to 2.72 Å and 2 Mo at 3.11 Å, where Mo had 6 Se at 2.53 Å and 1 Mo at 3.31 Å, and lies 0.3 Å off the site.", "At a charge of +2 it or the atoms near it can rearrange, but the best such structure that was found misses being stable by 0.73 eV where it comes nearest: it has 5 Se at 2.39 to 2.91 Å, where Mo had 6 Se at 2.53 Å (of which 1 Se is now 3.36 Å away), and lies 0.6 Å off the site.", "At a charge of −2 the defect can capture a hole from the valence-band top, which frees 0.97 eV. The atoms then move, by 1.3 amu^½ Å in mass-weighted distance, and give 0.07 eV to phonons, so the emission peaks at 0.90 eV. They relax too little within the cell for the phonons' energy to be told from noise, but by a classical estimate the band is 0.14 eV wide at half its height at 300 K. As it came, that energy is 25 meV, for a Huang–Rhys factor of 2.6, which is only for information. The two states' parabolas cross 3.0 eV up, which is the classical barrier to capture without light. Any error in HSE06's gap passes into these energies. With so little relaxation the barrier can't be told from noise either. In our tests of an earlier version of this method in GaN, emission peaks were 0.15 to 0.9 eV too low, or 4 to 26% of its gap.", "Each layer's mean position in its plane was held, since in a supercell one defect can make whole layers slide, as it couldn't in a large crystal. The spin isn't settled, since in the first supercell, with one unpaired electron the charge of −1 lies only about 0.02 eV higher than with three. No sure result came of the search for a distortion that traps a hole at a charge of −4, so a lower state at a charge of −3 may have been missed.", "These further numbers aren't settled. At a charge of −3 the search for a trapped hole found one that is bound by 1.26 eV, but its level reached the gap's other edge, where this method can't follow it. The distortion that traps the hole costs 0.03 eV, so that its light would peak at 0.11 eV.", "At a charge of −3 the last electron lies on the host, is repelled by the defect, and is bound by less than the conduction-band bottom moves from r²SCAN to HSE06, so that charge isn't counted. Whether a charge more negative than −2 is stable isn't known, since that turns on an energy that this method can't give.", "These numbers aren't settled, and are only for information. With the Fermi level at the valence-band top, the formation energy came out at 6.41 eV at a charge of −3 and 7.99 eV at −4. Counted from the valence-band top, the runs put the level (−2/−3) at 1.29 eV.", "The chemical potentials rest on energies at 0 K in r²SCAN+rVV10, by our DFT code, of the elements, the host and any competing phases, each relaxed within its symmetry and searched for lower magnetic states in small cells. Those phases were picked from lists of known and predicted crystals by earlier calculations and learned potentials' estimates, so one may have been missed. Unmeasured cells that seem to be only the host with a little of the guest weren't counted."], "on HSE06": ["Our DFT code then relaxed the perfect cell and nine of the defect's structures in HSE06, on the same lattice but without dispersion forces. The perfect cell's atoms moved by up to 0.02 Å, which gained 0.16 eV, and the defect's structures were given the same moves beforehand. The valence-band top and the gap of 1.41 eV are HSE06's by our DFT code for the crystal's own cell, whose atoms were relaxed likewise, but on a k-mesh and with its symmetry kept. That widened the gap by 0.02 eV.", "A charge of −3 isn't counted, since in r²SCAN the last carrier at −3 lies on the host, and is repelled by the defect.", "At each structure's end our DFT code searched for a lower electronic state, with the net spin free. The atoms were held in that search, so it can miss a state that is lower only once they have moved. At a charge of +2 it found a state 0.06 eV lower, with a net moment of 0.0 μB, which isn't counted, since a carrier is in a band or a wide orbital there, which gains too much by exchange with itself in so small a cell. At a charge of 0 the state that counts is that search's, with opposed moments and no net spin, and lies 0.09 eV below the state with no net spin from which the search began, which is part of its gain on relaxing. At a charge of −4 it found a state 0.10 eV lower, with a net moment of 2.0 μB, which isn't counted, since a carrier is in a band or a wide orbital there, which gains too much by exchange with itself in so small a cell.", "With r²SCAN+rVV10, VASP also relaxed the states that are stable or nearly so in a larger supercell, of 114 atoms whose images lie 14.4 Å apart, and corrected them likewise. That changed their energies by +0.10 eV at +1, +0.14 eV at 0, −0.17 eV at −1, −0.08 eV at −2, −0.17 eV at −3 and −0.32 eV at −4. In that cell they and the perfect crystal were last relaxed with four k-points in place of one, which by itself changed their energies by up to 0.03 eV. HSE06 wasn't run in that cell, and its energies at those charges are given the same changes. A still larger cell might move a level by up to as much again, either way. Any other charge takes the change of the nearest one that was repeated.", "As the Fermi level rises through the gap, the defect's charge seems to go from +1 to −1, then −2, then −3. (+1/−1) lies 0.09 eV above the valence-band top and 1.32 eV below the conduction-band bottom. It takes more than one electron at once, but there the charge 0 lies 0.02 eV higher, so near that a negative U isn't shown. (−1/−2) lies 0.92 eV above the valence-band top and 0.49 eV below the conduction-band bottom. (−2/−3) isn't settled, and came out 1.19 eV above the valence-band top and 0.23 eV below the conduction-band bottom.", "Counting from the valence-band top, the study from r²SCAN+rVV10's energies, in HSE06's gap of 1.39 eV on r²SCAN's structure, has (+1/−1) at 0.17 eV; (−1/−2) at 0.97 eV; (−2/−3) at 1.29 eV. Not all of that study's levels are settled.", "At a charge of −2, with two unpaired electrons and 75% of the atoms' spin on four Mo, it has 6 Se at 2.56 to 2.59 Å, where Mo had 6 Se at 2.51 Å. At a charge of −1, with three unpaired electrons and 81% of the atoms' spin on six Mo, it has 6 Se at 2.56 to 2.61 Å, where Mo had 6 Se at 2.51 Å. At a charge of −3, with one unpaired electron and 82% of the atoms' spin on five Mo, it has 6 Se at 2.54 to 2.62 Å, where Mo had 6 Se at 2.51 Å. At a charge of +1, with one unpaired electron and 80% of the atoms' spin on four Mo and two Se, it has 6 Se at 2.55 to 2.71 Å and 1 Mo at 3.11 Å, where Mo had 6 Se at 2.51 Å and 1 Mo at 3.31 Å, and lies 0.3 Å off the site.", "At a charge of +2 it can rearrange, but the best such structure that was found misses being stable by 0.51 eV where it comes nearest: it has 5 Se at 2.40 to 2.90 Å, where Mo had 6 Se at 2.51 Å (of which 1 Se is now 3.35 Å away), and lies 0.6 Å off the site.", "The defect's own relaxation in HSE06 gained 0.03 eV at +2, 0.03 eV at +1, 0.11 eV at 0, 0.02 eV at −1, 0.01 eV at −2, 0.03 eV at −3 and 0.01 eV at −4.", "At a charge of −2 the defect can capture a hole from the valence-band top, which frees 0.92 eV. The atoms then move, by 1.1 amu^½ Å in mass-weighted distance, and give 0.06 eV to phonons, so the emission peaks at 0.86 eV. They relax too little within the cell for the phonons' energy to be told from noise, but by a classical estimate the band is 0.13 eV wide at half its height at 300 K. As it came, that energy is 27 meV, for a Huang–Rhys factor of 2.3, which is only for information. The two states' parabolas cross 3.0 eV up, which is the classical barrier to capture without light. Any error in HSE06's gap passes into these energies. With so little relaxation the barrier can't be told from noise either. This hybrid's light, as it's calculated here, wasn't checked against measurement.", "Each layer's mean position in its plane was held, since in a supercell one defect can make whole layers slide, as it couldn't in a large crystal. That near the conduction-band bottom, and at so high a charge, (−2/−3) may not lie in the gap at all, given the error of the correction for the cell's size. No sure result came of the search for a distortion that traps a hole at a charge of −4, so a lower state at a charge of −3 may have been missed.", "The level (+1/−1) lies so near the valence-band top that the charge +1 may not be stable.", "The search can miss holes that are trapped on separate anions, and the hybrid was given a further start for them only where its notes say so, on one choice of atoms. So a state with several holes may lie lower than any here, by some tenths of an eV or more, which would move or add levels on the valence band's side."], "on DD-RSH-CAM": ["Our DFT code then relaxed the perfect cell and nine of the defect's structures in DD-RSH-CAM, on the same lattice but without dispersion forces. The perfect cell's atoms moved by up to 0.02 Å, which gained 0.14 eV, and the defect's structures were given the same moves beforehand. The valence-band top and the gap of 1.38 eV are DD-RSH-CAM's by our DFT code for the crystal's own cell, whose atoms were relaxed likewise, but on a k-mesh and with its symmetry kept. That widened the gap by 0.02 eV. DD-RSH-CAM's share of exact exchange falls from 100% at short range to 8% at long range, which is the inverse of the crystal's electronic permittivity, and is half way between at 0.4 Å. Where a band edge is made of d levels whose shell isn't full, DD-RSH-CAM's gap can be far too wide: by 1 to 3 eV in the monoxides from MnO to NiO (Liu et al., 2020, J. Phys.: Condens. Matter 32, 015502). In our tests it is 0.7 eV too wide in TiO₂, whose shell is empty, and in LiCoO₂, whose cobalt has no moment, it is 6.5 eV where HSE06 gives 4.2.", "A charge of −3 isn't counted, since in r²SCAN the last carrier at −3 lies on the host, and is repelled by the defect.", "At each structure's end our DFT code searched for a lower electronic state, with the net spin free. The atoms were held in that search, so it can miss a state that is lower only once they have moved. At a charge of +2 it found a state 0.04 eV lower, with a net moment of 0.0 μB, which isn't counted, since a carrier is in a band or a wide orbital there, which gains too much by exchange with itself in so small a cell. At a charge of 0 the state that counts is that search's, with opposed moments and no net spin, and lies 0.09 eV below the state with no net spin from which the search began, which is part of its gain on relaxing. At a charge of −4 that search didn't finish.", "With r²SCAN+rVV10, VASP also relaxed the states that are stable or nearly so in a larger supercell, of 114 atoms whose images lie 14.4 Å apart, and corrected them likewise. That changed their energies by +0.10 eV at +1, +0.14 eV at 0, −0.17 eV at −1, −0.08 eV at −2, −0.17 eV at −3 and −0.32 eV at −4. In that cell they and the perfect crystal were last relaxed with four k-points in place of one, which by itself changed their energies by up to 0.03 eV. DD-RSH-CAM wasn't run in that cell, and its energies at those charges are given the same changes. A still larger cell might move a level by up to as much again, either way. Any other charge takes the change of the nearest one that was repeated.", "As the Fermi level rises through the gap, the defect's charge seems to go from +1 to −1, then −2, then −3. (+1/−1) lies 0.08 eV above the valence-band top and 1.30 eV below the conduction-band bottom. It takes more than one electron at once, but there the charge 0 lies 0.02 eV higher, so near that a negative U isn't shown. (−1/−2) lies 0.92 eV above the valence-band top and 0.46 eV below the conduction-band bottom. (−2/−3) isn't settled, and came out 1.16 eV above the valence-band top and 0.22 eV below the conduction-band bottom.", "Counting from the valence-band top, the study from r²SCAN+rVV10's energies, in HSE06's gap of 1.4 eV, has (+1/−1) at 0.17 eV; (−1/−2) at 0.97 eV; (−2/−3) at 1.29 eV. That puts (+1/−1) 1.22 eV, (−1/−2) 0.42 eV and (−2/−3) 0.10 eV below HSE06's conduction-band bottom. Not all of that study's levels are settled.", "At a charge of −2, with two unpaired electrons and 78% of the atoms' spin on five Mo, it has 6 Se at 2.57 to 2.60 Å, where Mo had 6 Se at 2.51 Å. At a charge of −1, with three unpaired electrons and 82% of the atoms' spin on six Mo, it has 6 Se at 2.57 to 2.62 Å, where Mo had 6 Se at 2.51 Å. At a charge of −3, with one unpaired electron and 90% of the atoms' spin on six Mo, it has 6 Se at 2.55 to 2.62 Å, where Mo had 6 Se at 2.51 Å. At a charge of +1, with one unpaired electron and 79% of the atoms' spin on four Mo and two Se, it has 6 Se at 2.56 to 2.71 Å and 2 Mo at 3.12 Å, where Mo had 6 Se at 2.51 Å and 2 Mo at 3.31 Å, and lies 0.3 Å off the site.", "At a charge of +2 it can rearrange, but the best such structure that was found misses being stable by 0.47 eV where it comes nearest: it has 5 Se at 2.42 to 2.89 Å, where Mo had 6 Se at 2.51 Å (of which 1 Se is now 3.34 Å away), and lies 0.6 Å off the site.", "The defect's own relaxation in DD-RSH-CAM gained 0.05 eV at +2, 0.03 eV at +1, 0.13 eV at 0, 0.03 eV at −1, 0.02 eV at −2, 0.04 eV at −3 and 0.02 eV at −4.", "At a charge of −2 the defect can capture a hole from the valence-band top, which frees 0.92 eV. The atoms then move, by 1.1 amu^½ Å in mass-weighted distance, and give 0.06 eV to phonons, so the emission peaks at 0.86 eV. They relax too little within the cell for the phonons' energy to be told from noise, but by a classical estimate the band is 0.13 eV wide at half its height at 300 K. As it came, that energy is 26 meV, for a Huang–Rhys factor of 2.3, which is only for information. The two states' parabolas cross 3.1 eV up, which is the classical barrier to capture without light. Any error in DD-RSH-CAM's gap passes into these energies. With so little relaxation the barrier can't be told from noise either. This hybrid's light, as it's calculated here, wasn't checked against measurement.", "Each layer's mean position in its plane was held, since in a supercell one defect can make whole layers slide, as it couldn't in a large crystal. That near the conduction-band bottom, and at so high a charge, (−2/−3) may not lie in the gap at all, given the error of the correction for the cell's size. No sure result came of the search for a distortion that traps a hole at a charge of −4, so a lower state at a charge of −3 may have been missed.", "The level (+1/−1) lies so near the valence-band top that the charge +1 may not be stable.", "The search can miss holes that are trapped on separate anions, and the hybrid was given a further start for them only where its notes say so, on one choice of atoms. So a state with several holes may lie lower than any here, by some tenths of an eV or more, which would move or add levels on the valence band's side."]}, "run_times": ["HSE06 single point, with a search for lower states, in our DFT code, 2 runs (54 atoms): 622 to 709 s each on 8 vCPUs (Intel Xeon).", "HSE06 relaxation, with a search for lower states, in our DFT code, 10 runs (54 atoms): 465 to 3,289 s each on 8 vCPUs (AMD EPYC, Intel Xeon).", "HSE06 band edges of the host in our DFT code (6 atoms): 7 s on 16 vCPUs (AMD EPYC).", "HSE06 relaxation of the host's own cell in our DFT code (6 atoms): 10 s on 8 vCPUs (AMD EPYC).", "HSE06 band edges of the host in our DFT code (6 atoms): 25 s on 8 vCPUs (Intel Xeon).", "DD-RSH-CAM single point, with a search for lower states, in our DFT code, 2 runs (54 atoms): 540 to 1,775 s each on 8 vCPUs (AMD EPYC, Intel Xeon).", "DD-RSH-CAM relaxation, with a search for lower states, in our DFT code, 10 runs (54 atoms): 312 to 4,996 s each on 8 vCPUs (AMD EPYC, Intel Xeon).", "DD-RSH-CAM band edges of the host in our DFT code (6 atoms): 7 s on 16 vCPUs (AMD EPYC).", "DD-RSH-CAM relaxation of the host's own cell in our DFT code (6 atoms): 13 s on 8 vCPUs (AMD EPYC).", "DD-RSH-CAM band edges of the host in our DFT code (6 atoms): 30 s on 8 vCPUs (Intel Xeon).", "HSE06 single point of a reference in our DFT code, 2 runs (1 to 2 atoms): 11 to 15 s each on 8 vCPUs (AMD EPYC).", "r²SCAN+rVV10 single point, with a search for lower states, in our DFT code, 5 runs (54 atoms): 118 to 555 s each on 8 vCPUs (AMD EPYC, Intel Xeon).", "r²SCAN+rVV10 single point of a reference in our DFT code, 2 runs (1 to 2 atoms): 4 s each on 8 vCPUs (AMD EPYC)."]}